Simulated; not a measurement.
{"formula": "Sc4Rh2AuIn", "space_group": "R-3m", "property": "orbital make-up of the electronic states", "method": {"name": "r²SCAN, with Löwdin's projections of the states", "program": "our DFT code", "known_error": "In our tests on 61 crystals, our DFT code and VASP agreed within 0.05 eV on a centre and 1 point on a share nine times in ten, but another choice of orbitals often changes a share by 10 to 60% of itself, and typically moves a centre by 0.1 eV, or by 0.3 for an early metal's d and 0.7 for a metal's p."}, "notes": ["Our DFT code projects the states on free atoms' orbitals, made orthogonal by Löwdin's method, and our own script averages over energy, so counts and shares are approximate.", "A shell's centre is the mean energy of the middle 80% of its filled states, over all its element's atoms, and its marks are the means around their 10% and 90% points. Its count includes its share of the bonds, so a formally empty shell has one too.", "Energies are from the Fermi level, and states are counted down to −12 eV, or −17 for Sc 3d, In 5s and In 5p. A shell may have gaps between its marks, so its centre is a mean and needn't be a level. Weight in a distant band can pull a mark far out, and the centre too.", "Densities of states are of both spins, and are converged to about 5%, except beside narrow peaks and in dips. Those at the Fermi level are averaged over about 0.1 eV, so beside a steep edge they take in its tail.", "The rest of the states lies in shells that aren't named, such as most elements' outer s, or in no orbital, as between the atoms. Most metals' empty p shells aren't projected on, so their neighbours' counts and shares take in part of that weight.", "The d shell of Sc is wide enough to take in part of the neighbours' states, so its weight in the filled states and at the Fermi level can be too high.", "These states are calculated without spin–orbit coupling, which would split Au 5d and In 5p."], "structure": {"cell": {"a": 4.731, "c": 23.148}, "sites": [["Sc", "6c", 0, 0, 0.121], ["Sc", "6c", 0, 0, 0.3714], ["Rh", "6c", 0, 0, 0.2456], ["Au", "3a", 0, 0, 0], ["In", "3b", 0, 0, 0.5]], "relaxed_in": "r²SCAN", "starting_structure": "a calculated one from the Alexandria database"}, "values": {"filled_shells": {"Sc 3d": {"electrons_per_atom": 1.8, "centre_eV": -2.25, "lower_mark_eV": -5.2, "upper_mark_eV": -0.4}, "Rh 4d": {"electrons_per_atom": 8.4, "centre_eV": -2.47, "lower_mark_eV": -3.4, "upper_mark_eV": -1.4}, "Au 5d": {"electrons_per_atom": 9.5, "centre_eV": -5.51, "lower_mark_eV": -5.7, "upper_mark_eV": -4.6}, "In 5s": {"electrons_per_atom": 1.2, "centre_eV": -6.3, "lower_mark_eV": -7.5, "upper_mark_eV": -2.2}, "In 5p": {"electrons_per_atom": 2.7, "centre_eV": -2.5, "lower_mark_eV": -4.2, "upper_mark_eV": -0.4}}, "states_at_the_fermi_level_per_eV_per_atom": 0.67, "mean_states_per_eV_per_atom_in_ranges_from_the_fermi_level": {"−1.5 to 0 eV": 0.54, "−0.3 to 0 eV": 0.63, "0 to 0.3 eV": 0.57, "0 to 1.5 eV": 1.0}, "shares_at_the_fermi_level_percent": {"Sc 3d": 47, "Rh 4d": 21, "In 5p": 13, "Au 5d": 3, "In 5s": 1, "the rest": 15}, "states_at_the_fermi_level_per_eV_per_atom_of_its_element": {"Sc 3d": 0.63, "Rh 4d": 0.57, "Au 5d": 0.17, "In 5s": 0.042, "In 5p": 0.68}}, "ground_state": {"method": "r²SCAN", "program": "our DFT code", "energy_above_hull_meV_per_atom": 101, "magnetic_order": "none"}, "notes_on_the_results": {"notes": ["Within 1.5 eV of the Fermi level the density of states, per eV and atom and averaged over about 0.1 eV, is highest (1.77) at the upper end of that range. Within 1.5 eV of the Fermi level it is lowest (0.32) at −1.35 eV."]}, "run_times": {"this_property": ["Our DFT code, r²SCAN single point with density of states (8 atoms, 9×9×9 k-mesh, 16×16×16 k-mesh for the density of states): 42 s on 16 vCPUs (AMD EPYC)."]}}